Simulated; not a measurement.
{"molecule": "MoF2Cl", "what": "How chlorodifluoromolybdenum ionises, takes up an electron and breaks into ions, in the gas", "formula": "ClF2Mo", "about": "Each species is calculated as one molecule in vacuum, in its lowest form found. Molecules are chosen to fill series, and some have never been made.", "series": ["The ions of MF2Cl, in the gas", "The ions of MoClX2, in the gas", "The ions of MoF2X, in the gas", "The ions of MoFₙCl, in the gas", "The ions of MoF₃₋ₙClₙ, in the gas", "The ions of MoF2Clₙ, in the gas", "Ions by the loss of F from MF2Cl, in the gas", "Ions by the loss of X from MoClX2, in the gas", "Ions by the loss of F from MoF2X, in the gas", "Ions by the loss of F from MoFₙCl, in the gas", "Ions by the loss of F from MoF₃₋ₙClₙ, in the gas", "Ions by the loss of F from MoF2Clₙ, in the gas", "Ions by the loss of Cl from MF2Cl, in the gas", "Ions by the loss of Cl from MoClX2, in the gas", "Ions by the loss of X from MoF2X, in the gas", "Ions by the loss of Cl from MoFₙCl, in the gas", "Ions by the loss of Cl from MoF₃₋ₙClₙ, in the gas", "Ions by the loss of Cl from MoF2Clₙ, in the gas"], "method": {"program": "PySCF 2.15.1, with density fitting. Our own code converges most of its orbitals, by direct minimisation, moves the atoms, and does some of its sums in a faster order.", "structures": "Relaxed in ωB97X-D3(BJ) and def2-TZVP (def2-SVP on C and H past 12 atoms), with core potentials beyond Kr, and with diffuse s and p functions for an anion. Differences of its forces gave the harmonic vibrations. Hirshfeld's charges and spins rest on spherical, spin-restricted Hartree–Fock atoms in their ground configurations, with fractional fillings.", "search": "A neutral's shapes, conformers and spins were searched with the learned potential OrbMol-v2, and then with DFT. Each ion was relaxed in its likely spins, first in def2-SVP, from the neutral's structure, from forms that the potential proposed and, with up to 8 atoms, from stretched and bent ones. It's the lowest form that any start reached, even if its bonds changed. Other isomers weren't searched for, and may lie lower.", "energies": "Differences of single points on those structures, with all electrons and scalar relativity (X2C), in x2c-TZVPPall with diffuse s, p and d functions (on H, x2c-TZVPall with a diffuse s). Each electronic state is the lowest found in ωB97X-D3(BJ), and the other methods start from it. Open shells are unrestricted, and so is a singlet where that was found to lower it. The main method is ωB97M-V, whose VV10 term is added after convergence, and B2GP-PLYP is a double hybrid. Each species has the spin that is lowest in ωB97M-V, unless all three other functionals put another lower. PBE0, and r²SCAN more so, tend to spread a hole or an extra electron too widely, which makes such ions too stable. An anion counts only if it holds its electron, in ωB97M-V and at its own structure, since the energy of one that doesn't depends on the basis.", "CCSD(T)": "On BHandHLYP's determinant of the same state, in x2c-QZVPPall with diffuse s to f functions (on H, x2c-TZVPPall with diffuse s and p). The empty orbitals are cut to the natural ones with fillings over about 10⁻⁴, and MP2 adds the rest. The valence is correlated, with the outer core of groups 1 to 12 and the filled d shell of groups 13 and 14. It isn't extrapolated to a complete basis.", "shared_terms": "Every method's value includes the same spin–orbit shift, from two-component X2C with Boettger's screening, in a split-valence basis, with 30% exact and 70% non-collinear Slater exchange, whose spin part is scaled where a transition metal's spin would otherwise change. In tests that scaling itself lowered a state by up to 0.14 eV (2% of an ionisation energy), and which states had it isn't recorded. The shift can also miss much of a degenerate level's lowering, which matters most in small radicals of heavy metals. Adiabatic values and thresholds are for 0 K, with the same unscaled zero-point energies. Vertical ones have none. An affinity is positive where the anion lies below the neutral.", "neutrals_whose_search_was_refined_in_PBE0-D3(BJ)_in_dft": ["MoF2"]}, "checks_against_measurements": ["On 24 measured vertical ionisation energies of transition metals' compounds (d⁰ and d¹⁰ halides and oxides, metallocenes and two carbonyls), ωB97M-V is off by a mean of 0.22 eV (2.3%), which passes the limit of 5% that was set beforehand, as do its trends. It had no case like this one, so this counts as unchecked.", "On 23 measured adiabatic ionisation energies of transition metals' compounds (small oxides, carbonyls, Cp compounds and three monofluorides), ωB97M-V is off by a mean of 0.22 eV (2.9%), which passes the limit of 5% that was set beforehand, as do its trends. It had no case like this one, so this counts as unchecked.", "On 36 measured adiabatic electron affinities of transition metals' compounds (mostly oxides and carbonyls, with only two halides), ωB97M-V is off by a mean of 0.20 eV (9.8%), which passes the limit of 12% that was set beforehand, as do its trends. It had no case like this one, so this counts as unchecked.", "On 14 measured vertical detachment energies (two thirds of them of metal halides' closed-shell anions), ωB97M-V is off by a mean of 0.13 eV (2.7%), but that is too few to judge. It gave no value for 1 more. Its mean signed error is -2.0%, and its largest is 0.22 eV. Its differences between related molecules are 17% off, and 5 of the 5 that are clearly not zero have the right sign. The other methods' mean errors are PBE0-D3(BJ) 11.1% on 14, r²SCAN-D4 15.0% on 14, B2GP-PLYP-D3(BJ) 5.4% on 14, CCSD(T) 1.2% on 14.", "On 16 measured thresholds of dissociative ionisation (of halomethanes, three hydrides and three carbonyls), ωB97M-V is off by a mean of 0.25 eV (2.1%), which passes the limit of 3% that was set beforehand, as do its trends. It had no case like this one, so this counts as unchecked.", "Vertical affinities and the other thresholds have no check of their own."], "check_of_the_search": "120 of these molecules, of up to 25 atoms, were drawn at random and calculated again from other starts, with twice the search. Of 63 main-group ones, 59 kept their ionisation energies and adiabatic affinity within 0.05 eV (about 0.5% of an ionisation energy), and in 1 a value changed by over 0.2 eV or only one search found the ion. Of 57 with a transition metal, 54 kept their ionisation energies and adiabatic affinity within 0.05 eV (about 0.5% of an ionisation energy), and in none a value changed by over 0.2 eV or only one search found the ion.", "check_in_a_second_code": "Psi4 1.11 repeated ωB97M-V's single points for 56 small molecules drawn at random, from its own first guess and with no search for the electronic state. Of 99 adiabatic ionisation energies and affinities, 88 agree within 0.02 eV (about 0.2% of an ionisation energy, or 1% of an affinity), and 9 differ by over 0.1 eV. In 8 of those Psi4's total energies are the higher, as they would be if it stopped in a higher state. The median difference is 0.3 meV. ", "doubts": ["Some of these results are doubtful; see the notes after them."], "ionisation": {"vertical_ionisation_energy": {"eV": {"ωB97M-V": 9.68, "PBE0-D3(BJ)": 9.65, "r²SCAN-D4": 9.36, "B2GP-PLYP-D3(BJ)": 9.54, "CCSD(T)": 9.61}, "agreement": "They agree on its sign, and span 0.32 eV (3% of ωB97M-V's).", "of_which_eV": {"spin–orbit": -0.04}}, "adiabatic_ionisation_energy": {"eV": {"ωB97M-V": 9.28, "PBE0-D3(BJ)": 9.24, "r²SCAN-D4": 9.04, "B2GP-PLYP-D3(BJ)": 9.18, "CCSD(T)": 9.25}, "agreement": "They agree on its sign, and span 0.24 eV (3% of ωB97M-V's).", "of_which_eV": {"zero-point": 0.02, "spin–orbit": -0.01}}, "the_ion's_relaxation_from_the_neutral's_structure_in_ωB97M-V_eV": -0.44, "the_orbital_that_is_emptied_in_ωB97M-V": {"percent_on": {"Mo 4d": 78, "F 2p": 18}, "rms_radius_Å": 1.2, "without_that_electron_it_is_a": "triplet"}}, "attachment": {"vertical_electron_affinity": {"eV": {"ωB97M-V": 1.24, "PBE0-D3(BJ)": 1.09, "r²SCAN-D4": 1.07, "B2GP-PLYP-D3(BJ)": 1.22, "CCSD(T)": 1.26}, "agreement": "They agree on its sign, and span 0.19 eV (15% of ωB97M-V's).", "of_which_eV": {"spin–orbit": 0.0}}, "adiabatic_electron_affinity": {"eV": {"ωB97M-V": 1.69, "PBE0-D3(BJ)": 1.65, "r²SCAN-D4": 1.61, "B2GP-PLYP-D3(BJ)": 1.68, "CCSD(T)": 1.74}, "agreement": "They agree on its sign, and span 0.13 eV (8% of ωB97M-V's).", "of_which_eV": {"zero-point": 0.03, "spin–orbit": 0.0}}, "anion's_vertical_detachment_energy": {"eV": {"ωB97M-V": 2.62, "PBE0-D3(BJ)": 2.66, "r²SCAN-D4": 2.55, "B2GP-PLYP-D3(BJ)": 2.65, "CCSD(T)": 2.7}, "agreement": "They agree on its sign, and span 0.15 eV (6% of ωB97M-V's).", "of_which_eV": {"spin–orbit": 0.0}}, "the_ion's_relaxation_from_the_neutral's_structure_in_ωB97M-V_eV": -0.42, "the_extra_electron's_orbital_in_the_relaxed_anion_in_ωB97M-V": {"percent_on": {"Mo 4d": 65, "F 2p": 13, "Mo 5s": 11, "Cl 3p": 6, "beyond the free atoms' filled and partly filled shells": 4}, "rms_radius_Å": 1.5, "without_that_electron_it_is_a": "quartet"}}, "breaking": {"a_threshold_is": "The least energy that an electron has to bring, for two parts at rest in their lowest forms. An ion can appear later than that, since no barrier or rate of breaking is calculated, and attachment happens only at the molecule's resonances, which aren't calculated either. A negative threshold means that the step gives out energy. To break a bond into neutrals or an ion pair, an electron usually has to excite the molecule first, which can take several eV more than the energy given. Only the breaks that are listed were calculated, and another, such as one within a ligand or the loss of H2 or HX, may need less.", "breaks": [{"parts": [{"species": "MoFCl", "name": "chlorofluoromolybdenum", "spins": {"MoFCl": "quintet", "MoFCl⁺": "quartet", "MoFCl⁻": "sextet"}, "in_ωB97M-V_eV": {"adiabatic ionisation energy": 8.75, "adiabatic electron affinity": 1.84}}, {"species": "F", "name": "fluorine atom", "spins": {"F": "doublet", "F⁺": "triplet", "F⁻": "singlet"}, "in_ωB97M-V_eV": {"adiabatic ionisation energy": 17.43, "adiabatic electron affinity": 3.34}}], "thresholds": [{"bond dissociation energy at 0 K": "MoF2Cl → MoFCl + F", "eV": {"ωB97M-V": 5.33, "PBE0-D3(BJ)": 5.22, "r²SCAN-D4": 5.39, "B2GP-PLYP-D3(BJ)": 5.33, "CCSD(T)": 5.32}, "agreement": "They agree on its sign, and span 0.17 eV (3% of ωB97M-V's).", "of_which_eV": {"zero-point": -0.07, "spin–orbit": 0.0}}, {"dissociative ionisation": "e⁻ + MoF2Cl → MoFCl⁺ + F + 2 e⁻", "eV": {"ωB97M-V": 14.08, "PBE0-D3(BJ)": 13.97, "r²SCAN-D4": 14.03, "B2GP-PLYP-D3(BJ)": 14.0, "CCSD(T)": 14.03}, "agreement": "They agree on its sign, and span 0.11 eV (1% of ωB97M-V's).", "of_which_eV": {"zero-point": -0.05, "spin–orbit": -0.01}, "dissociation_energy_of_MoF2Cl⁺_into_these_in_ωB97M-V_eV": 4.8}, {"dissociative ionisation": "e⁻ + MoF2Cl → MoFCl + F⁺ + 2 e⁻", "eV": {"ωB97M-V": 22.76, "PBE0-D3(BJ)": 22.66, "r²SCAN-D4": 22.91, "B2GP-PLYP-D3(BJ)": 22.7, "CCSD(T)": 22.64}, "agreement": "They agree on its sign, and span 0.27 eV (1% of ωB97M-V's).", "of_which_eV": {"zero-point": -0.07, "spin–orbit": 0.0}, "dissociation_energy_of_MoF2Cl⁺_into_these_in_ωB97M-V_eV": 13.48}, {"dissociative attachment": "e⁻ + MoF2Cl → MoFCl⁻ + F", "eV": {"ωB97M-V": 3.49, "PBE0-D3(BJ)": 3.32, "r²SCAN-D4": 3.52, "B2GP-PLYP-D3(BJ)": 3.44, "CCSD(T)": 3.35}, "agreement": "They agree on its sign, and span 0.20 eV (6% of ωB97M-V's).", "of_which_eV": {"zero-point": -0.08, "spin–orbit": 0.0}, "dissociation_energy_of_MoF2Cl⁻_into_these_in_ωB97M-V_eV": 5.18}, {"dissociative attachment": "e⁻ + MoF2Cl → MoFCl + F⁻", "eV": {"ωB97M-V": 2.0, "PBE0-D3(BJ)": 2.01, "r²SCAN-D4": 2.1, "B2GP-PLYP-D3(BJ)": 1.97, "CCSD(T)": 1.97}, "agreement": "They agree on its sign, and span 0.13 eV (7% of ωB97M-V's).", "of_which_eV": {"zero-point": -0.07, "spin–orbit": 0.0}, "dissociation_energy_of_MoF2Cl⁻_into_these_in_ωB97M-V_eV": 3.69}, {"ion pair": "e⁻ + MoF2Cl → MoFCl⁺ + F⁻ + e⁻", "eV": {"ωB97M-V": 10.75, "PBE0-D3(BJ)": 10.75, "r²SCAN-D4": 10.74, "B2GP-PLYP-D3(BJ)": 10.65, "CCSD(T)": 10.68}, "agreement": "They agree on its sign, and span 0.10 eV (1% of ωB97M-V's).", "of_which_eV": {"zero-point": -0.05, "spin–orbit": -0.01}}]}, {"parts": [{"species": "MoF2", "name": "molybdenum difluoride", "spins": {"MoF2": "quintet", "MoF2⁺": "quartet", "MoF2⁻": "sextet"}, "in_ωB97M-V_eV": {"adiabatic ionisation energy": 8.67, "adiabatic electron affinity": 1.29}}, {"species": "Cl", "name": "chlorine atom", "spins": {"Cl": "doublet", "Cl⁺": "triplet", "Cl⁻": "singlet"}, "in_ωB97M-V_eV": {"adiabatic ionisation energy": 12.99, "adiabatic electron affinity": 3.59}}], "thresholds": [{"bond dissociation energy at 0 K": "MoF2Cl → MoF2 + Cl", "eV": {"ωB97M-V": 4.17, "PBE0-D3(BJ)": 4.15, "r²SCAN-D4": 4.21, "B2GP-PLYP-D3(BJ)": 4.16, "CCSD(T)": 4.12}, "agreement": "They agree on its sign, and span 0.09 eV (2% of ωB97M-V's).", "of_which_eV": {"zero-point": -0.05, "spin–orbit": -0.04}}, {"dissociative ionisation": "e⁻ + MoF2Cl → MoF2⁺ + Cl + 2 e⁻", "eV": {"ωB97M-V": 12.84, "PBE0-D3(BJ)": 12.93, "r²SCAN-D4": 13.1, "B2GP-PLYP-D3(BJ)": 12.91, "CCSD(T)": 12.96}, "agreement": "They agree on its sign, and span 0.26 eV (2% of ωB97M-V's).", "of_which_eV": {"zero-point": -0.03, "spin–orbit": -0.08}, "dissociation_energy_of_MoF2Cl⁺_into_these_in_ωB97M-V_eV": 3.56}, {"dissociative ionisation": "e⁻ + MoF2Cl → MoF2 + Cl⁺ + 2 e⁻", "eV": {"ωB97M-V": 17.15, "PBE0-D3(BJ)": 17.12, "r²SCAN-D4": 17.24, "B2GP-PLYP-D3(BJ)": 17.04, "CCSD(T)": 17.02}, "agreement": "They agree on its sign, and span 0.22 eV (1% of ωB97M-V's).", "of_which_eV": {"zero-point": -0.05, "spin–orbit": -0.01}, "dissociation_energy_of_MoF2Cl⁺_into_these_in_ωB97M-V_eV": 7.87}, {"dissociative attachment": "e⁻ + MoF2Cl → MoF2⁻ + Cl", "eV": {"ωB97M-V": 2.88, "PBE0-D3(BJ)": 2.76, "r²SCAN-D4": 2.88, "B2GP-PLYP-D3(BJ)": 2.8, "CCSD(T)": 2.69}, "agreement": "They agree on its sign, and span 0.19 eV (7% of ωB97M-V's).", "of_which_eV": {"zero-point": -0.07, "spin–orbit": -0.04}, "dissociation_energy_of_MoF2Cl⁻_into_these_in_ωB97M-V_eV": 4.57}, {"dissociative attachment": "e⁻ + MoF2Cl → MoF2 + Cl⁻", "eV": {"ωB97M-V": 0.58, "PBE0-D3(BJ)": 0.63, "r²SCAN-D4": 0.64, "B2GP-PLYP-D3(BJ)": 0.65, "CCSD(T)": 0.59}, "agreement": "They agree on its sign, and span 0.07 eV (12% of ωB97M-V's).", "of_which_eV": {"zero-point": -0.05, "spin–orbit": 0.0}, "dissociation_energy_of_MoF2Cl⁻_into_these_in_ωB97M-V_eV": 2.27}, {"ion pair": "e⁻ + MoF2Cl → MoF2⁺ + Cl⁻ + e⁻", "eV": {"ωB97M-V": 9.25, "PBE0-D3(BJ)": 9.41, "r²SCAN-D4": 9.53, "B2GP-PLYP-D3(BJ)": 9.4, "CCSD(T)": 9.44}, "agreement": "They agree on its sign, and span 0.28 eV (3% of ωB97M-V's).", "of_which_eV": {"zero-point": -0.03, "spin–orbit": -0.04}}]}], "notes": ["In ωB97M-V the lowest dissociative ionisation here is e⁻ + MoF2Cl → MoF2⁺ + Cl + 2 e⁻, at 12.84 eV. It's the lowest in the other methods too.", "In ωB97M-V the lowest dissociative attachment here is e⁻ + MoF2Cl → MoF2 + Cl⁻, at 0.58 eV. It's the lowest in the other methods too."]}, "structures": [{"species": "MoF2Cl", "spin": "quartet", "⟨S²⟩_in_ωB97M-V": 3.76, "spins_relaxed": ["doublet", "quartet"], "starts_relaxed": {"by the learned potential": 34, "by DFT": 10}, "in_ωB97X-D3(BJ)": {"parts": [{"part": "Mo", "count": 1, "Hirshfeld_charge_e": 0.74, "Hirshfeld_spin": 2.71}, {"part": "F", "count": 2, "distances_Å": {"Mo–F": 1.852}, "Hirshfeld_charge_e": -0.26, "Hirshfeld_spin": 0.09}, {"part": "Cl", "count": 1, "distances_Å": {"Mo–Cl": 2.25}, "Hirshfeld_charge_e": -0.21, "Hirshfeld_spin": 0.11}], "angles_degrees": {"Cl–Mo–F": [119, 120], "F–Mo–F": [121]}, "zero_point_energy_eV": 0.138, "harmonic_wavenumbers_cm⁻¹": "118 128 166 430 690 701", "atoms_Å": "Mo 0.000 0.000 0.000; F 0.435 -1.797 0.101; F -1.666 0.550 -0.592; Cl 1.525 1.546 0.589"}}, {"species": "MoF2Cl⁺", "spin": "triplet", "⟨S²⟩_in_ωB97M-V": 2.01, "spins_relaxed": ["singlet", "triplet", "quintet"], "electronic_energies_of_other_low_spins_over_this_one_eV": {"singlet": {"ωB97M-V": 0.28, "PBE0-D3(BJ)": 0.3, "r²SCAN-D4": 0.23, "B2GP-PLYP-D3(BJ)": 0.3, "note": "This is a mixture of spins (⟨S²⟩ is 0.90 in ωB97M-V), so the pure singlet's gap may differ much. It's probably about twice as large."}}, "starts_relaxed": {"by the learned potential": 44, "by DFT": 17}, "in_ωB97X-D3(BJ)": {"parts": [{"part": "Mo", "count": 1, "Hirshfeld_charge_e": 1.16, "Hirshfeld_spin": 1.77}, {"part": "F", "count": 2, "distances_Å": {"Mo–F": 1.77}, "Hirshfeld_charge_e": -0.1, "Hirshfeld_spin": 0.02}, {"part": "Cl", "count": 1, "distances_Å": {"Mo–Cl": 2.161}, "Hirshfeld_charge_e": 0.05, "Hirshfeld_spin": 0.2}], "angles_degrees": {"Cl–Mo–F": [112], "F–Mo–F": [137]}, "zero_point_energy_eV": 0.155, "harmonic_wavenumbers_cm⁻¹": "66 120 197 512 790 809", "atoms_Å": "Mo 0.000 0.000 0.000; F 0.685 -1.625 0.152; F -1.538 0.706 -0.519; Cl 1.413 1.521 0.600"}}, {"species": "MoF2Cl⁻", "spin": "quintet", "⟨S²⟩_in_ωB97M-V": 6.01, "spins_relaxed": ["singlet", "triplet", "quintet"], "electronic_energies_of_other_low_spins_over_this_one_eV": {"triplet": {"ωB97M-V": 0.32, "PBE0-D3(BJ)": 0.49, "r²SCAN-D4": 0.46, "B2GP-PLYP-D3(BJ)": 0.39}}, "starts_relaxed": {"by the learned potential": 60, "by DFT": 25}, "in_ωB97X-D3(BJ)": {"parts": [{"part": "Mo", "count": 1, "Hirshfeld_charge_e": 0.3, "Hirshfeld_spin": 3.64}, {"part": "F", "count": 2, "distances_Å": {"Mo–F": 1.978}, "Hirshfeld_charge_e": -0.42, "Hirshfeld_spin": 0.12}, {"part": "Cl", "count": 1, "distances_Å": {"Mo–Cl": 2.409}, "Hirshfeld_charge_e": -0.46, "Hirshfeld_spin": 0.12}], "angles_degrees": {"Cl–Mo–F": [135, 136], "F–Mo–F": [89]}, "zero_point_energy_eV": 0.106, "harmonic_wavenumbers_cm⁻¹": "62 106 190 296 504 556", "atoms_Å": "Mo 0.000 0.000 0.000; F -0.024 -1.976 -0.084; F -1.856 0.025 -0.686; Cl 1.618 1.662 0.651"}}], "notes_on_the_results": {"doubts": ["The quartet of MoF2⁻ lies too close to its sextet to be sure of its spin."]}, "run_times": ["search over shapes, conformers and spins, with the learned potential OrbMol-v2, 2 runs (3 to 4 atoms): 10 to 17 s each on 4 vCPUs (AMD EPYC, Intel Xeon).", "ωB97X-D3(BJ) relaxations of a neutral species, with its vibrations, and its single points in four functionals and with spin–orbit coupling, and its ions at that structure, its Hartree–Fock orbitals and its dipole in small fields, in PySCF, 5 runs (1 to 4 atoms): 14 to 452 s each on 4 vCPUs (AMD EPYC, Intel Xeon).", "CCSD(T) in a quadruple-zeta basis, in PySCF, 6 runs (4 atoms): 354 to 708 s each on 16 vCPUs (AMD EPYC).", "search over the ions' shapes, conformers and spins, with the learned potential OrbMol-v2, 3 runs (3 to 4 atoms): 20 to 34 s each on 4 vCPUs (AMD EPYC, Intel Xeon).", "ωB97X-D3(BJ) relaxations of a cation, with its vibrations, and its single points in four functionals and with spin–orbit coupling, in PySCF, 5 runs (1 to 4 atoms): 10 to 728 s each on 4 vCPUs (AMD EPYC, Intel Xeon).", "ωB97X-D3(BJ) relaxations of an anion, with its vibrations, and its single points in four functionals and with spin–orbit coupling, in PySCF, 5 runs (1 to 4 atoms): 13 to 1,062 s each on 4 vCPUs (AMD EPYC, Intel Xeon).", "CCSD(T) in a quadruple-zeta basis, in PySCF, 12 runs (3 atoms): 98 to 486 s each on 8 vCPUs (AMD EPYC, Intel Xeon).", "CCSD(T) in a quadruple-zeta basis, in PySCF, 6 runs (1 atoms): 6 to 10 s each on 4 vCPUs (AMD EPYC)."]}